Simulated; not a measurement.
{"series": "A free film of anatase (I4₁/amd) TiO2 with (100) faces, 8 layers of cations thick, in a 2×1 cell, at its crystal's own lattice, with both faces ended alike", "what_changes": "the ending", "about": "These values are gathered from the members' own records, and the series may have further members that aren't given here. A pair of members is compared in the methods that have both. The methods disagree on it if two put it in opposite orders, each by more than any stated margin, and it's otherwise too close to tell if one is within that margin. Signs are counted likewise. A percentage is null where the mean size is within the margin. Agreement between methods doesn't show that they're right.", "quantities": [{"quantity": "the mean surface energy of its two faces, against free H2O at 0 K, in J/m²", "methods_and_checks": ["Single points, in VASP unless another code is named, on r²SCAN+rVV10 structures that the learned potential PET-MAD searched, at 0 K with static nuclei. One-shot HSE06 is HSE06's energy and levels on r²SCAN+rVV10's orbitals, without self-consistency. r²SCAN+rVV10's adsorption energies of water, with no vibrations, against 10 heats measured on oxides' powders: 39% off on average (our mark is 25%), and 10 are too large in size; the changes between them are 59% off (mark 50%), and 26 of 33 go the right way. This missed our marks. r²SCAN+rVV10's adsorption energies of water and ammonia, with no vibrations, against 6 from thermal desorption off single faces of TiO2 and MgO: 24% off on average (our mark is 25%), and 5 are too large in size; the changes between them are 40% off (mark 50%), and 6 of 6 go the right way. This met our marks. r²SCAN+rVV10's surface energies with water, against 7 measured on powders: 62% off on average (our mark is 25%), and 0 are too large in size; the changes between them are 92% off (mark 50%), and 13 of 17 go the right way. This missed our marks. A search with twice the effort, from another seed, found a lower form, by over 0.02 J/m², in 3 of 34 films with an ending or moved ions that keep their phase. The largest gain was 0.09 J/m², or 8% of their mean surface energy. The records give the forms so found, but a film with no such start may have missed as much."], "members": [{"member": "10 × (H2O taken up) on each face", "note": "Some of its molecules are on no cation, and its levels depend on how those are turned, so they aren't compared.", "r²SCAN+rVV10": -1.016, "r²SCAN": -0.935, "PBEsol": -1.079, "LDA": -1.638, "one-shot HSE06": -0.732}, {"member": "2 × (H2O taken up) on each face", "r²SCAN+rVV10": 0.513, "r²SCAN": 0.377, "PBEsol": 0.336, "LDA": 0.415, "one-shot HSE06": 0.329}, {"member": "4 × (H2O taken up) on each face", "r²SCAN+rVV10": -0.018, "r²SCAN": -0.087, "PBEsol": -0.139, "LDA": -0.251, "one-shot HSE06": -0.046}, {"member": "7 × (H2O taken up) on each face", "note": "Some of its molecules are on no cation, and its levels depend on how those are turned, so they aren't compared.", "r²SCAN+rVV10": -0.586, "r²SCAN": -0.571, "PBEsol": -0.688, "LDA": -1.046, "one-shot HSE06": -0.448}], "agreement": {"margin": 0.02, "all methods": {"on_each_member's_sign": {"agree": 3, "disagree": 0, "too_close_to_tell": 1}, "on_each_pair's_order": {"agree": 6, "disagree": 0}}, "r²SCAN against r²SCAN+rVV10": {"on_each_member's_sign": {"agree": 3, "disagree": 0, "too_close_to_tell": 1}, "on_each_pair's_order": {"agree": 6, "disagree": 0}, "mean_difference": -0.0273, "mean_absolute_difference_as_percent_of_the_mean_size": 14.1, "mean_absolute_difference_in_changes_between_members_as_percent_of_their_mean_size": 14.3}, "PBEsol against r²SCAN+rVV10": {"on_each_member's_sign": {"agree": 3, "disagree": 0, "too_close_to_tell": 1}, "on_each_pair's_order": {"agree": 6, "disagree": 0}, "mean_difference": -0.116, "mean_absolute_difference_as_percent_of_the_mean_size": 21.7, "mean_absolute_difference_in_changes_between_members_as_percent_of_their_mean_size": 7.0}, "LDA against r²SCAN+rVV10": {"on_each_member's_sign": {"agree": 3, "disagree": 0, "too_close_to_tell": 1}, "on_each_pair's_order": {"agree": 6, "disagree": 0}, "mean_difference": -0.353, "mean_absolute_difference_as_percent_of_the_mean_size": 66.2, "mean_absolute_difference_in_changes_between_members_as_percent_of_their_mean_size": 34.9}, "one-shot HSE06 against r²SCAN+rVV10": {"on_each_member's_sign": {"agree": 3, "disagree": 0, "too_close_to_tell": 1}, "on_each_pair's_order": {"agree": 6, "disagree": 0}, "mean_difference": 0.0525, "mean_absolute_difference_as_percent_of_the_mean_size": 29.7, "mean_absolute_difference_in_changes_between_members_as_percent_of_their_mean_size": 30.5}}}, {"quantity": "the film's energy over the compound's usual crystal, against free H2O at 0 K, in meV per cation", "methods_and_checks": ["Single points, in VASP unless another code is named, on r²SCAN+rVV10 structures that the learned potential PET-MAD searched, at 0 K with static nuclei. One-shot HSE06 is HSE06's energy and levels on r²SCAN+rVV10's orbitals, without self-consistency. r²SCAN+rVV10's adsorption energies of water, with no vibrations, against 10 heats measured on oxides' powders: 39% off on average (our mark is 25%), and 10 are too large in size; the changes between them are 59% off (mark 50%), and 26 of 33 go the right way. This missed our marks. r²SCAN+rVV10's adsorption energies of water and ammonia, with no vibrations, against 6 from thermal desorption off single faces of TiO2 and MgO: 24% off on average (our mark is 25%), and 5 are too large in size; the changes between them are 40% off (mark 50%), and 6 of 6 go the right way. This met our marks. r²SCAN+rVV10's surface energies with water, against 7 measured on powders: 62% off on average (our mark is 25%), and 0 are too large in size; the changes between them are 92% off (mark 50%), and 13 of 17 go the right way. This missed our marks. A search with twice the effort, from another seed, found a lower form, by over 0.02 J/m², in 3 of 34 films with an ending or moved ions that keep their phase. The largest gain was 0.09 J/m², or 8% of their mean surface energy. The records give the forms so found, but a film with no such start may have missed as much."], "members": [{"member": "10 × (H2O taken up) on each face", "note": "Some of its molecules are on no cation, and its levels depend on how those are turned, so they aren't compared.", "r²SCAN+rVV10": -289.4, "r²SCAN": -304.8, "PBEsol": -366.3, "LDA": -495.6, "one-shot HSE06": -296.0}, {"member": "2 × (H2O taken up) on each face", "r²SCAN+rVV10": 139.7, "r²SCAN": 63.2, "PBEsol": 30.8, "LDA": 80.8, "one-shot HSE06": 1.9}, {"member": "4 × (H2O taken up) on each face", "r²SCAN+rVV10": -9.5, "r²SCAN": -67.0, "PBEsol": -102.4, "LDA": -106.2, "one-shot HSE06": -103.4}, {"member": "7 × (H2O taken up) on each face", "note": "Some of its molecules are on no cation, and its levels depend on how those are turned, so they aren't compared.", "r²SCAN+rVV10": -168.8, "r²SCAN": -202.8, "PBEsol": -256.6, "LDA": -329.3, "one-shot HSE06": -216.1}], "agreement": {"margin": 3.0, "all methods": {"on_each_member's_sign": {"agree": 3, "disagree": 0, "too_close_to_tell": 1}, "on_each_pair's_order": {"agree": 6, "disagree": 0}}, "r²SCAN against r²SCAN+rVV10": {"on_each_member's_sign": {"agree": 4, "disagree": 0}, "on_each_pair's_order": {"agree": 6, "disagree": 0}, "mean_difference": -45.9, "mean_absolute_difference_as_percent_of_the_mean_size": 30.2, "mean_absolute_difference_in_changes_between_members_as_percent_of_their_mean_size": 14.3}, "PBEsol against r²SCAN+rVV10": {"on_each_member's_sign": {"agree": 4, "disagree": 0}, "on_each_pair's_order": {"agree": 6, "disagree": 0}, "mean_difference": -91.6, "mean_absolute_difference_as_percent_of_the_mean_size": 60.3, "mean_absolute_difference_in_changes_between_members_as_percent_of_their_mean_size": 7.0}, "LDA against r²SCAN+rVV10": {"on_each_member's_sign": {"agree": 4, "disagree": 0}, "on_each_pair's_order": {"agree": 6, "disagree": 0}, "mean_difference": -131.0, "mean_absolute_difference_as_percent_of_the_mean_size": 86.0, "mean_absolute_difference_in_changes_between_members_as_percent_of_their_mean_size": 35.0}, "one-shot HSE06 against r²SCAN+rVV10": {"on_each_member's_sign": {"agree": 3, "disagree": 0, "too_close_to_tell": 1}, "on_each_pair's_order": {"agree": 6, "disagree": 0}, "mean_difference": -71.4, "mean_absolute_difference_as_percent_of_the_mean_size": 47.0, "mean_absolute_difference_in_changes_between_members_as_percent_of_their_mean_size": 30.4}}}, {"quantity": "the film's gap, in eV", "methods_and_checks": [{"for": ["10 × (H2O taken up) on each face", "2 × (H2O taken up) on each face", "4 × (H2O taken up) on each face", "7 × (H2O taken up) on each face", "4 × (HF taken up) on each face", "7 × (HF taken up) on each face", "4 × (HCl taken up) on each face", "2 × (NH3 taken up) on each face", "4 × (NH3 taken up) on each face", "4 × (O replaced by NH) on each face"], "about": "Single points, in VASP unless another code is named, on r²SCAN+rVV10 structures that the learned potential PET-MAD searched, at 0 K with static nuclei. One-shot HSE06 is HSE06's energy and levels on r²SCAN+rVV10's orbitals, without self-consistency. The crystals' ionisation energies in HSE06, one-shot or self-consistent, against 9 from photoemission on oxides and GaN: 7% off on average (our mark is 10%), and 3 are too large in size; the changes between them are 71% off (mark 50%), and 24 of 27 go the right way. This missed our marks. A search with twice the effort, from another seed, found a lower form, by over 0.02 J/m², in 3 of 34 films with an ending or moved ions that keep their phase. The largest gain was 0.09 J/m², or 8% of their mean surface energy. The records give the forms so found, but a film with no such start may have missed as much. With hydrogen on the faces, the levels depend on which of several nearly tied arrangements is lowest. In 33 of our first 94 watered films with several forms, those within 0.1 eV of each other differed by over 0.5 eV in the vacuum's step, and by up to 1.9 eV, or 30% of an ionisation energy. One-shot gaps are wider than self-consistent ones by 10% in TiO2, 32% in CeO2, and within 5% of them in our other compounds that had both."}, {"for": ["2 × (O replaced by 2 F) on each face", "4 × (O replaced by 2 F) on each face", "2 × (O replaced by 2 Cl) on each face", "2 × (3 O replaced by 2 N) on each face", "3 × (O added as a peroxide) on each face"], "about": "Single points, in VASP unless another code is named, on r²SCAN+rVV10 structures that the learned potential PET-MAD searched, at 0 K with static nuclei. One-shot HSE06 is HSE06's energy and levels on r²SCAN+rVV10's orbitals, without self-consistency. The crystals' ionisation energies in HSE06, one-shot or self-consistent, against 9 from photoemission on oxides and GaN: 7% off on average (our mark is 10%), and 3 are too large in size; the changes between them are 71% off (mark 50%), and 24 of 27 go the right way. This missed our marks. A search with twice the effort, from another seed, found a lower form, by over 0.02 J/m², in 3 of 34 films with an ending or moved ions that keep their phase. The largest gain was 0.09 J/m², or 8% of their mean surface energy. The records give the forms so found, but a film with no such start may have missed as much. One-shot gaps are wider than self-consistent ones by 10% in TiO2, 32% in CeO2, and within 5% of them in our other compounds that had both."}], "members": [{"member": "10 × (H2O taken up) on each face", "note": "Some of its molecules are on no cation, and its levels depend on how those are turned, so they aren't compared."}, {"member": "2 × (H2O taken up) on each face", "r²SCAN+rVV10": 2.82, "one-shot HSE06": 4.33}, {"member": "4 × (H2O taken up) on each face", "r²SCAN+rVV10": 2.84, "one-shot HSE06": 4.34}, {"member": "7 × (H2O taken up) on each face", "note": "Some of its molecules are on no cation, and its levels depend on how those are turned, so they aren't compared."}, {"member": "4 × (HF taken up) on each face", "r²SCAN+rVV10": 2.77, "one-shot HSE06": 4.28}, {"member": "7 × (HF taken up) on each face", "note": "Some of its molecules are on no cation, and its levels depend on how those are turned, so they aren't compared."}, {"member": "4 × (HCl taken up) on each face", "r²SCAN+rVV10": 2.22, "one-shot HSE06": 3.64}, {"member": "2 × (NH3 taken up) on each face", "r²SCAN+rVV10": 2.64, "one-shot HSE06": 4.16}, {"member": "4 × (NH3 taken up) on each face", "r²SCAN+rVV10": 2.72, "one-shot HSE06": 4.22}, {"member": "2 × (O replaced by 2 F) on each face", "r²SCAN+rVV10": 2.79, "one-shot HSE06": 4.31}, {"member": "4 × (O replaced by 2 F) on each face", "r²SCAN+rVV10": 2.73, "one-shot HSE06": 4.25}, {"member": "2 × (O replaced by 2 Cl) on each face", "r²SCAN+rVV10": 2.65, "one-shot HSE06": 4.03}, {"member": "4 × (O replaced by NH) on each face", "r²SCAN+rVV10": 2.07, "one-shot HSE06": 3.38}, {"member": "2 × (3 O replaced by 2 N) on each face", "r²SCAN+rVV10": 2.15, "one-shot HSE06": 3.47}, {"member": "3 × (O added as a peroxide) on each face", "r²SCAN+rVV10": 1.9, "one-shot HSE06": 3.52}], "agreement": {"margin": 0.05, "one-shot HSE06 against r²SCAN+rVV10": {"on_each_member's_sign": {"agree": 12, "disagree": 0}, "on_each_pair's_order": {"agree": 55, "disagree": 1, "too_close_to_tell": 10}, "mean_difference": 1.47, "mean_absolute_difference_as_percent_of_the_mean_size": 58.2, "mean_absolute_difference_in_changes_between_members_as_percent_of_their_mean_size": 27.3}}}, {"quantity": "the crystal's ionisation energy through the film's faces, as their mean, in eV", "methods_and_checks": [{"for": ["10 × (H2O taken up) on each face", "2 × (H2O taken up) on each face", "4 × (H2O taken up) on each face", "7 × (H2O taken up) on each face", "4 × (HF taken up) on each face", "7 × (HF taken up) on each face", "4 × (HCl taken up) on each face", "2 × (NH3 taken up) on each face", "4 × (NH3 taken up) on each face", "4 × (O replaced by NH) on each face"], "about": "Single points, in VASP unless another code is named, on r²SCAN+rVV10 structures that the learned potential PET-MAD searched, at 0 K with static nuclei. One-shot HSE06 is HSE06's energy and levels on r²SCAN+rVV10's orbitals, without self-consistency. The crystals' ionisation energies in HSE06, one-shot or self-consistent, against 9 from photoemission on oxides and GaN: 7% off on average (our mark is 10%), and 3 are too large in size; the changes between them are 71% off (mark 50%), and 24 of 27 go the right way. This missed our marks. A search with twice the effort, from another seed, found a lower form, by over 0.02 J/m², in 3 of 34 films with an ending or moved ions that keep their phase. The largest gain was 0.09 J/m², or 8% of their mean surface energy. The records give the forms so found, but a film with no such start may have missed as much. With hydrogen on the faces, the levels depend on which of several nearly tied arrangements is lowest. In 33 of our first 94 watered films with several forms, those within 0.1 eV of each other differed by over 0.5 eV in the vacuum's step, and by up to 1.9 eV, or 30% of an ionisation energy. One-shot gaps are wider than self-consistent ones by 10% in TiO2, 32% in CeO2, and within 5% of them in our other compounds that had both."}, {"for": ["2 × (O replaced by 2 F) on each face", "4 × (O replaced by 2 F) on each face", "2 × (O replaced by 2 Cl) on each face", "2 × (3 O replaced by 2 N) on each face", "3 × (O added as a peroxide) on each face"], "about": "Single points, in VASP unless another code is named, on r²SCAN+rVV10 structures that the learned potential PET-MAD searched, at 0 K with static nuclei. One-shot HSE06 is HSE06's energy and levels on r²SCAN+rVV10's orbitals, without self-consistency. The crystals' ionisation energies in HSE06, one-shot or self-consistent, against 9 from photoemission on oxides and GaN: 7% off on average (our mark is 10%), and 3 are too large in size; the changes between them are 71% off (mark 50%), and 24 of 27 go the right way. This missed our marks. A search with twice the effort, from another seed, found a lower form, by over 0.02 J/m², in 3 of 34 films with an ending or moved ions that keep their phase. The largest gain was 0.09 J/m², or 8% of their mean surface energy. The records give the forms so found, but a film with no such start may have missed as much. One-shot gaps are wider than self-consistent ones by 10% in TiO2, 32% in CeO2, and within 5% of them in our other compounds that had both."}], "members": [{"member": "10 × (H2O taken up) on each face", "note": "Some of its molecules are on no cation, and its levels depend on how those are turned, so they aren't compared."}, {"member": "2 × (H2O taken up) on each face", "r²SCAN+rVV10": 7.05, "one-shot HSE06": 7.75}, {"member": "4 × (H2O taken up) on each face", "r²SCAN+rVV10": 6.69, "one-shot HSE06": 7.38}, {"member": "7 × (H2O taken up) on each face", "note": "Some of its molecules are on no cation, and its levels depend on how those are turned, so they aren't compared."}, {"member": "4 × (HF taken up) on each face", "r²SCAN+rVV10": 8.03, "one-shot HSE06": 8.73}, {"member": "7 × (HF taken up) on each face", "note": "Some of its molecules are on no cation, and its levels depend on how those are turned, so they aren't compared."}, {"member": "4 × (HCl taken up) on each face", "r²SCAN+rVV10": 8.47, "one-shot HSE06": 9.16}, {"member": "2 × (NH3 taken up) on each face", "r²SCAN+rVV10": 4.92, "one-shot HSE06": 5.61}, {"member": "4 × (NH3 taken up) on each face", "r²SCAN+rVV10": 4.87, "one-shot HSE06": 5.57}, {"member": "2 × (O replaced by 2 F) on each face", "r²SCAN+rVV10": 8.68, "one-shot HSE06": 9.37}, {"member": "4 × (O replaced by 2 F) on each face", "r²SCAN+rVV10": 9.7, "one-shot HSE06": 10.4}, {"member": "2 × (O replaced by 2 Cl) on each face", "r²SCAN+rVV10": 8.8, "one-shot HSE06": 9.5}, {"member": "4 × (O replaced by NH) on each face", "r²SCAN+rVV10": 6.65, "one-shot HSE06": 7.34}, {"member": "2 × (3 O replaced by 2 N) on each face", "r²SCAN+rVV10": 6.76, "one-shot HSE06": 7.46}, {"member": "3 × (O added as a peroxide) on each face", "r²SCAN+rVV10": 7.65, "one-shot HSE06": 8.35}], "agreement": {"margin": 0.05, "one-shot HSE06 against r²SCAN+rVV10": {"on_each_member's_sign": {"agree": 12, "disagree": 0}, "on_each_pair's_order": {"agree": 64, "disagree": 0, "too_close_to_tell": 2}, "mean_difference": 0.696, "mean_absolute_difference_as_percent_of_the_mean_size": 9.5, "mean_absolute_difference_in_changes_between_members_as_percent_of_their_mean_size": 0.3}}}, {"quantity": "the energy of the change from the bare film, against free H2O at 0 K, in eV for each (H2O taken up)", "methods_and_checks": ["Single points, in VASP unless another code is named, on r²SCAN+rVV10 structures that the learned potential PET-MAD searched, at 0 K with static nuclei. One-shot HSE06 is HSE06's energy and levels on r²SCAN+rVV10's orbitals, without self-consistency. r²SCAN+rVV10's adsorption energies of water, with no vibrations, against 10 heats measured on oxides' powders: 39% off on average (our mark is 25%), and 10 are too large in size; the changes between them are 59% off (mark 50%), and 26 of 33 go the right way. This missed our marks. r²SCAN+rVV10's adsorption energies of water and ammonia, with no vibrations, against 6 from thermal desorption off single faces of TiO2 and MgO: 24% off on average (our mark is 25%), and 5 are too large in size; the changes between them are 40% off (mark 50%), and 6 of 6 go the right way. This met our marks. r²SCAN+rVV10's surface energies with water, against 7 measured on powders: 62% off on average (our mark is 25%), and 0 are too large in size; the changes between them are 92% off (mark 50%), and 13 of 17 go the right way. This missed our marks. A search with twice the effort, from another seed, found a lower form, by over 0.02 J/m², in 3 of 34 films with an ending or moved ions that keep their phase. The largest gain was 0.09 J/m², or 8% of their mean surface energy. The records give the forms so found, but a film with no such start may have missed as much."], "members": [{"member": "10 × (H2O taken up) on each face", "note": "Some of its molecules are on no cation, and its levels depend on how those are turned, so they aren't compared.", "r²SCAN+rVV10": -0.891, "r²SCAN": -0.771, "PBEsol": -0.796, "LDA": -1.143, "one-shot HSE06": -0.638}, {"member": "2 × (H2O taken up) on each face", "r²SCAN+rVV10": -1.023, "r²SCAN": -0.913, "PBEsol": -0.801, "LDA": -1.103, "one-shot HSE06": -0.806}, {"member": "4 × (H2O taken up) on each face", "r²SCAN+rVV10": -1.108, "r²SCAN": -0.977, "PBEsol": -0.933, "LDA": -1.299, "one-shot HSE06": -0.824}, {"member": "7 × (H2O taken up) on each face", "note": "Some of its molecules are on no cation, and its levels depend on how those are turned, so they aren't compared.", "r²SCAN+rVV10": -0.998, "r²SCAN": -0.869, "PBEsol": -0.886, "LDA": -1.252, "one-shot HSE06": -0.729}], "agreement": {"margin": 0.03, "all methods": {"on_each_member's_sign": {"agree": 4, "disagree": 0}, "on_each_pair's_order": {"agree": 3, "disagree": 2, "too_close_to_tell": 1}}, "r²SCAN against r²SCAN+rVV10": {"on_each_member's_sign": {"agree": 4, "disagree": 0}, "on_each_pair's_order": {"agree": 5, "disagree": 0, "too_close_to_tell": 1}, "mean_difference": 0.122, "mean_absolute_difference_as_percent_of_the_mean_size": 12.2, "mean_absolute_difference_in_changes_between_members_as_percent_of_their_mean_size": 10.7}, "PBEsol against r²SCAN+rVV10": {"on_each_member's_sign": {"agree": 4, "disagree": 0}, "on_each_pair's_order": {"agree": 4, "disagree": 0, "too_close_to_tell": 2}, "mean_difference": 0.151, "mean_absolute_difference_as_percent_of_the_mean_size": 15.0, "mean_absolute_difference_in_changes_between_members_as_percent_of_their_mean_size": 65.7}, "LDA against r²SCAN+rVV10": {"on_each_member's_sign": {"agree": 4, "disagree": 0}, "on_each_pair's_order": {"agree": 4, "disagree": 1, "too_close_to_tell": 1}, "mean_difference": -0.194, "mean_absolute_difference_as_percent_of_the_mean_size": 19.3, "mean_absolute_difference_in_changes_between_members_as_percent_of_their_mean_size": 86.2}, "one-shot HSE06 against r²SCAN+rVV10": {"on_each_member's_sign": {"agree": 4, "disagree": 0}, "on_each_pair's_order": {"agree": 4, "disagree": 0, "too_close_to_tell": 2}, "mean_difference": 0.256, "mean_absolute_difference_as_percent_of_the_mean_size": 25.4, "mean_absolute_difference_in_changes_between_members_as_percent_of_their_mean_size": 32.1}}}, {"quantity": "the mean surface stress, in N/m", "methods_and_checks": ["Single points, in VASP unless another code is named, on r²SCAN+rVV10 structures that the learned potential PET-MAD searched, at 0 K with static nuclei. One-shot HSE06 is HSE06's energy and levels on r²SCAN+rVV10's orbitals, without self-consistency. It hasn't been checked against measurements. A search with twice the effort, from another seed, found a lower form, by over 0.02 J/m², in 3 of 34 films with an ending or moved ions that keep their phase. The largest gain was 0.09 J/m², or 8% of their mean surface energy. The records give the forms so found, but a film with no such start may have missed as much."], "members": [{"member": "10 × (H2O taken up) on each face", "note": "Some of its molecules are on no cation, and its levels depend on how those are turned, so they aren't compared.", "r²SCAN+rVV10": 0.74}, {"member": "2 × (H2O taken up) on each face", "r²SCAN+rVV10": 1.53}, {"member": "4 × (H2O taken up) on each face", "r²SCAN+rVV10": 0.92}, {"member": "7 × (H2O taken up) on each face", "note": "Some of its molecules are on no cation, and its levels depend on how those are turned, so they aren't compared.", "r²SCAN+rVV10": 0.48}, {"member": "4 × (HF taken up) on each face", "r²SCAN+rVV10": 0.49}, {"member": "7 × (HF taken up) on each face", "note": "Some of its molecules are on no cation, and its levels depend on how those are turned, so they aren't compared.", "r²SCAN+rVV10": 0.56}, {"member": "4 × (HCl taken up) on each face", "r²SCAN+rVV10": 0.27}, {"member": "2 × (NH3 taken up) on each face", "r²SCAN+rVV10": 1.45}, {"member": "4 × (NH3 taken up) on each face", "r²SCAN+rVV10": 1.05}, {"member": "2 × (O replaced by 2 F) on each face", "r²SCAN+rVV10": 1.52}, {"member": "4 × (O replaced by 2 F) on each face", "r²SCAN+rVV10": 0.28}, {"member": "2 × (O replaced by 2 Cl) on each face", "r²SCAN+rVV10": 1.58}, {"member": "4 × (O replaced by NH) on each face", "r²SCAN+rVV10": 1.55}, {"member": "2 × (3 O replaced by 2 N) on each face", "r²SCAN+rVV10": 1.99}, {"member": "3 × (O added as a peroxide) on each face", "r²SCAN+rVV10": 0.46}]}, {"quantity": "the mean surface energy of its two faces, against free HF at 0 K, in J/m²", "methods_and_checks": ["Single points, in VASP unless another code is named, on r²SCAN+rVV10 structures that the learned potential PET-MAD searched, at 0 K with static nuclei. One-shot HSE06 is HSE06's energy and levels on r²SCAN+rVV10's orbitals, without self-consistency. It hasn't been checked against measurements. A search with twice the effort, from another seed, found a lower form, by over 0.02 J/m², in 3 of 34 films with an ending or moved ions that keep their phase. The largest gain was 0.09 J/m², or 8% of their mean surface energy. The records give the forms so found, but a film with no such start may have missed as much."], "members": [{"member": "4 × (HF taken up) on each face", "r²SCAN+rVV10": -0.376, "r²SCAN": -0.474, "PBEsol": -0.444, "LDA": -0.501, "one-shot HSE06": -0.435}, {"member": "7 × (HF taken up) on each face", "note": "Some of its molecules are on no cation, and its levels depend on how those are turned, so they aren't compared.", "r²SCAN+rVV10": -0.929, "r²SCAN": -0.982, "PBEsol": -1.013, "LDA": -1.262, "one-shot HSE06": -0.876}], "agreement": {"margin": 0.02, "all methods": {"on_each_member's_sign": {"agree": 2, "disagree": 0}, "on_each_pair's_order": {"agree": 1, "disagree": 0}}, "r²SCAN against r²SCAN+rVV10": {"on_each_member's_sign": {"agree": 2, "disagree": 0}, "on_each_pair's_order": {"agree": 1, "disagree": 0}, "mean_difference": -0.0755, "mean_absolute_difference_as_percent_of_the_mean_size": 11.6, "mean_absolute_difference_in_changes_between_members_as_percent_of_their_mean_size": 8.1}, "PBEsol against r²SCAN+rVV10": {"on_each_member's_sign": {"agree": 2, "disagree": 0}, "on_each_pair's_order": {"agree": 1, "disagree": 0}, "mean_difference": -0.076, "mean_absolute_difference_as_percent_of_the_mean_size": 11.6, "mean_absolute_difference_in_changes_between_members_as_percent_of_their_mean_size": 2.9}, "LDA against r²SCAN+rVV10": {"on_each_member's_sign": {"agree": 2, "disagree": 0}, "on_each_pair's_order": {"agree": 1, "disagree": 0}, "mean_difference": -0.229, "mean_absolute_difference_as_percent_of_the_mean_size": 35.1, "mean_absolute_difference_in_changes_between_members_as_percent_of_their_mean_size": 37.6}, "one-shot HSE06 against r²SCAN+rVV10": {"on_each_member's_sign": {"agree": 2, "disagree": 0}, "on_each_pair's_order": {"agree": 1, "disagree": 0}, "mean_difference": -0.003, "mean_absolute_difference_as_percent_of_the_mean_size": 8.6, "mean_absolute_difference_in_changes_between_members_as_percent_of_their_mean_size": 20.3}}}, {"quantity": "the film's energy over the compound's usual crystal, against free HF at 0 K, in meV per cation", "methods_and_checks": ["Single points, in VASP unless another code is named, on r²SCAN+rVV10 structures that the learned potential PET-MAD searched, at 0 K with static nuclei. One-shot HSE06 is HSE06's energy and levels on r²SCAN+rVV10's orbitals, without self-consistency. It hasn't been checked against measurements. A search with twice the effort, from another seed, found a lower form, by over 0.02 J/m², in 3 of 34 films with an ending or moved ions that keep their phase. The largest gain was 0.09 J/m², or 8% of their mean surface energy. The records give the forms so found, but a film with no such start may have missed as much."], "members": [{"member": "4 × (HF taken up) on each face", "r²SCAN+rVV10": -109.7, "r²SCAN": -175.6, "PBEsol": -188.1, "LDA": -176.3, "one-shot HSE06": -212.7}, {"member": "7 × (HF taken up) on each face", "note": "Some of its molecules are on no cation, and its levels depend on how those are turned, so they aren't compared.", "r²SCAN+rVV10": -265.0, "r²SCAN": -318.0, "PBEsol": -347.8, "LDA": -390.1, "one-shot HSE06": -336.3}], "agreement": {"margin": 3.0, "all methods": {"on_each_member's_sign": {"agree": 2, "disagree": 0}, "on_each_pair's_order": {"agree": 1, "disagree": 0}}, "r²SCAN against r²SCAN+rVV10": {"on_each_member's_sign": {"agree": 2, "disagree": 0}, "on_each_pair's_order": {"agree": 1, "disagree": 0}, "mean_difference": -59.4, "mean_absolute_difference_as_percent_of_the_mean_size": 31.7, "mean_absolute_difference_in_changes_between_members_as_percent_of_their_mean_size": 8.3}, "PBEsol against r²SCAN+rVV10": {"on_each_member's_sign": {"agree": 2, "disagree": 0}, "on_each_pair's_order": {"agree": 1, "disagree": 0}, "mean_difference": -80.6, "mean_absolute_difference_as_percent_of_the_mean_size": 43.0, "mean_absolute_difference_in_changes_between_members_as_percent_of_their_mean_size": 2.8}, "LDA against r²SCAN+rVV10": {"on_each_member's_sign": {"agree": 2, "disagree": 0}, "on_each_pair's_order": {"agree": 1, "disagree": 0}, "mean_difference": -95.9, "mean_absolute_difference_as_percent_of_the_mean_size": 51.2, "mean_absolute_difference_in_changes_between_members_as_percent_of_their_mean_size": 37.7}, "one-shot HSE06 against r²SCAN+rVV10": {"on_each_member's_sign": {"agree": 2, "disagree": 0}, "on_each_pair's_order": {"agree": 1, "disagree": 0}, "mean_difference": -87.2, "mean_absolute_difference_as_percent_of_the_mean_size": 46.5, "mean_absolute_difference_in_changes_between_members_as_percent_of_their_mean_size": 20.4}}}, {"quantity": "the energy of the change from the bare film, against free HF at 0 K, in eV for each (HF taken up)", "methods_and_checks": ["Single points, in VASP unless another code is named, on r²SCAN+rVV10 structures that the learned potential PET-MAD searched, at 0 K with static nuclei. One-shot HSE06 is HSE06's energy and levels on r²SCAN+rVV10's orbitals, without self-consistency. It hasn't been checked against measurements. A search with twice the effort, from another seed, found a lower form, by over 0.02 J/m², in 3 of 34 films with an ending or moved ions that keep their phase. The largest gain was 0.09 J/m², or 8% of their mean surface energy. The records give the forms so found, but a film with no such start may have missed as much."], "members": [{"member": "4 × (HF taken up) on each face", "r²SCAN+rVV10": -1.509, "r²SCAN": -1.412, "PBEsol": -1.276, "LDA": -1.58, "one-shot HSE06": -1.261}, {"member": "7 × (HF taken up) on each face", "note": "Some of its molecules are on no cation, and its levels depend on how those are turned, so they aren't compared.", "r²SCAN+rVV10": -1.218, "r²SCAN": -1.132, "PBEsol": -1.094, "LDA": -1.391, "one-shot HSE06": -1.003}], "agreement": {"margin": 0.03, "all methods": {"on_each_member's_sign": {"agree": 2, "disagree": 0}, "on_each_pair's_order": {"agree": 1, "disagree": 0}}, "r²SCAN against r²SCAN+rVV10": {"on_each_member's_sign": {"agree": 2, "disagree": 0}, "on_each_pair's_order": {"agree": 1, "disagree": 0}, "mean_difference": 0.0915, "mean_absolute_difference_as_percent_of_the_mean_size": 6.7, "mean_absolute_difference_in_changes_between_members_as_percent_of_their_mean_size": 3.8}, "PBEsol against r²SCAN+rVV10": {"on_each_member's_sign": {"agree": 2, "disagree": 0}, "on_each_pair's_order": {"agree": 1, "disagree": 0}, "mean_difference": 0.178, "mean_absolute_difference_as_percent_of_the_mean_size": 13.1, "mean_absolute_difference_in_changes_between_members_as_percent_of_their_mean_size": 37.5}, "LDA against r²SCAN+rVV10": {"on_each_member's_sign": {"agree": 2, "disagree": 0}, "on_each_pair's_order": {"agree": 1, "disagree": 0}, "mean_difference": -0.122, "mean_absolute_difference_as_percent_of_the_mean_size": 8.9, "mean_absolute_difference_in_changes_between_members_as_percent_of_their_mean_size": 35.1}, "one-shot HSE06 against r²SCAN+rVV10": {"on_each_member's_sign": {"agree": 2, "disagree": 0}, "on_each_pair's_order": {"agree": 1, "disagree": 0}, "mean_difference": 0.232, "mean_absolute_difference_as_percent_of_the_mean_size": 17.0, "mean_absolute_difference_in_changes_between_members_as_percent_of_their_mean_size": 11.3}}}, {"quantity": "the mean surface energy of its two faces, against free NH3 at 0 K, in J/m²", "methods_and_checks": ["Single points, in VASP unless another code is named, on r²SCAN+rVV10 structures that the learned potential PET-MAD searched, at 0 K with static nuclei. One-shot HSE06 is HSE06's energy and levels on r²SCAN+rVV10's orbitals, without self-consistency. r²SCAN+rVV10's adsorption energies of water, with no vibrations, against 10 heats measured on oxides' powders: 39% off on average (our mark is 25%), and 10 are too large in size; the changes between them are 59% off (mark 50%), and 26 of 33 go the right way. This missed our marks. r²SCAN+rVV10's adsorption energies of water and ammonia, with no vibrations, against 6 from thermal desorption off single faces of TiO2 and MgO: 24% off on average (our mark is 25%), and 5 are too large in size; the changes between them are 40% off (mark 50%), and 6 of 6 go the right way. This met our marks. r²SCAN+rVV10's surface energies with water, against 7 measured on powders: 62% off on average (our mark is 25%), and 0 are too large in size; the changes between them are 92% off (mark 50%), and 13 of 17 go the right way. This missed our marks. A search with twice the effort, from another seed, found a lower form, by over 0.02 J/m², in 3 of 34 films with an ending or moved ions that keep their phase. The largest gain was 0.09 J/m², or 8% of their mean surface energy. The records give the forms so found, but a film with no such start may have missed as much."], "members": [{"member": "2 × (NH3 taken up) on each face", "r²SCAN+rVV10": 0.546, "r²SCAN": 0.416, "PBEsol": 0.342, "LDA": 0.437, "one-shot HSE06": 0.365}, {"member": "4 × (NH3 taken up) on each face", "r²SCAN+rVV10": 0.183, "r²SCAN": 0.131, "PBEsol": 0.064, "LDA": -0.016, "one-shot HSE06": 0.146}], "agreement": {"margin": 0.02, "all methods": {"on_each_member's_sign": {"agree": 1, "disagree": 0, "too_close_to_tell": 1}, "on_each_pair's_order": {"agree": 1, "disagree": 0}}, "r²SCAN against r²SCAN+rVV10": {"on_each_member's_sign": {"agree": 2, "disagree": 0}, "on_each_pair's_order": {"agree": 1, "disagree": 0}, "mean_difference": -0.091, "mean_absolute_difference_as_percent_of_the_mean_size": 25.0, "mean_absolute_difference_in_changes_between_members_as_percent_of_their_mean_size": 21.5}, "PBEsol against r²SCAN+rVV10": {"on_each_member's_sign": {"agree": 2, "disagree": 0}, "on_each_pair's_order": {"agree": 1, "disagree": 0}, "mean_difference": -0.162, "mean_absolute_difference_as_percent_of_the_mean_size": 44.3, "mean_absolute_difference_in_changes_between_members_as_percent_of_their_mean_size": 23.4}, "LDA against r²SCAN+rVV10": {"on_each_member's_sign": {"agree": 1, "disagree": 0, "too_close_to_tell": 1}, "on_each_pair's_order": {"agree": 1, "disagree": 0}, "mean_difference": -0.154, "mean_absolute_difference_as_percent_of_the_mean_size": 42.2, "mean_absolute_difference_in_changes_between_members_as_percent_of_their_mean_size": 24.8}, "one-shot HSE06 against r²SCAN+rVV10": {"on_each_member's_sign": {"agree": 2, "disagree": 0}, "on_each_pair's_order": {"agree": 1, "disagree": 0}, "mean_difference": -0.109, "mean_absolute_difference_as_percent_of_the_mean_size": 29.9, "mean_absolute_difference_in_changes_between_members_as_percent_of_their_mean_size": 39.7}}}, {"quantity": "the film's energy over the compound's usual crystal, against free NH3 at 0 K, in meV per cation", "methods_and_checks": ["Single points, in VASP unless another code is named, on r²SCAN+rVV10 structures that the learned potential PET-MAD searched, at 0 K with static nuclei. One-shot HSE06 is HSE06's energy and levels on r²SCAN+rVV10's orbitals, without self-consistency. r²SCAN+rVV10's adsorption energies of water, with no vibrations, against 10 heats measured on oxides' powders: 39% off on average (our mark is 25%), and 10 are too large in size; the changes between them are 59% off (mark 50%), and 26 of 33 go the right way. This missed our marks. r²SCAN+rVV10's adsorption energies of water and ammonia, with no vibrations, against 6 from thermal desorption off single faces of TiO2 and MgO: 24% off on average (our mark is 25%), and 5 are too large in size; the changes between them are 40% off (mark 50%), and 6 of 6 go the right way. This met our marks. r²SCAN+rVV10's surface energies with water, against 7 measured on powders: 62% off on average (our mark is 25%), and 0 are too large in size; the changes between them are 92% off (mark 50%), and 13 of 17 go the right way. This missed our marks. A search with twice the effort, from another seed, found a lower form, by over 0.02 J/m², in 3 of 34 films with an ending or moved ions that keep their phase. The largest gain was 0.09 J/m², or 8% of their mean surface energy. The records give the forms so found, but a film with no such start may have missed as much."], "members": [{"member": "2 × (NH3 taken up) on each face", "r²SCAN+rVV10": 148.9, "r²SCAN": 74.2, "PBEsol": 32.5, "LDA": 86.7, "one-shot HSE06": 11.8}, {"member": "4 × (NH3 taken up) on each face", "r²SCAN+rVV10": 47.1, "r²SCAN": -5.7, "PBEsol": -45.5, "LDA": -40.5, "one-shot HSE06": -49.6}], "agreement": {"margin": 3.0, "all methods": {"on_each_member's_sign": {"agree": 1, "disagree": 1}, "on_each_pair's_order": {"agree": 1, "disagree": 0}}, "r²SCAN against r²SCAN+rVV10": {"on_each_member's_sign": {"agree": 1, "disagree": 1}, "on_each_pair's_order": {"agree": 1, "disagree": 0}, "mean_difference": -63.8, "mean_absolute_difference_as_percent_of_the_mean_size": 65.1, "mean_absolute_difference_in_changes_between_members_as_percent_of_their_mean_size": 21.5}, "PBEsol against r²SCAN+rVV10": {"on_each_member's_sign": {"agree": 1, "disagree": 1}, "on_each_pair's_order": {"agree": 1, "disagree": 0}, "mean_difference": -104.0, "mean_absolute_difference_as_percent_of_the_mean_size": 106.6, "mean_absolute_difference_in_changes_between_members_as_percent_of_their_mean_size": 23.4}, "LDA against r²SCAN+rVV10": {"on_each_member's_sign": {"agree": 1, "disagree": 1}, "on_each_pair's_order": {"agree": 1, "disagree": 0}, "mean_difference": -74.9, "mean_absolute_difference_as_percent_of_the_mean_size": 76.4, "mean_absolute_difference_in_changes_between_members_as_percent_of_their_mean_size": 25.0}, "one-shot HSE06 against r²SCAN+rVV10": {"on_each_member's_sign": {"agree": 1, "disagree": 1}, "on_each_pair's_order": {"agree": 1, "disagree": 0}, "mean_difference": -117.0, "mean_absolute_difference_as_percent_of_the_mean_size": 119.3, "mean_absolute_difference_in_changes_between_members_as_percent_of_their_mean_size": 39.7}}}, {"quantity": "the energy of the change from the bare film, against free NH3 at 0 K, in eV for each (NH3 taken up)", "methods_and_checks": ["Single points, in VASP unless another code is named, on r²SCAN+rVV10 structures that the learned potential PET-MAD searched, at 0 K with static nuclei. One-shot HSE06 is HSE06's energy and levels on r²SCAN+rVV10's orbitals, without self-consistency. r²SCAN+rVV10's adsorption energies of water, with no vibrations, against 10 heats measured on oxides' powders: 39% off on average (our mark is 25%), and 10 are too large in size; the changes between them are 59% off (mark 50%), and 26 of 33 go the right way. This missed our marks. r²SCAN+rVV10's adsorption energies of water and ammonia, with no vibrations, against 6 from thermal desorption off single faces of TiO2 and MgO: 24% off on average (our mark is 25%), and 5 are too large in size; the changes between them are 40% off (mark 50%), and 6 of 6 go the right way. This met our marks. r²SCAN+rVV10's surface energies with water, against 7 measured on powders: 62% off on average (our mark is 25%), and 0 are too large in size; the changes between them are 92% off (mark 50%), and 13 of 17 go the right way. This missed our marks. A search with twice the effort, from another seed, found a lower form, by over 0.02 J/m², in 3 of 34 films with an ending or moved ions that keep their phase. The largest gain was 0.09 J/m², or 8% of their mean surface energy. The records give the forms so found, but a film with no such start may have missed as much."], "members": [{"member": "2 × (NH3 taken up) on each face", "r²SCAN+rVV10": -0.95, "r²SCAN": -0.825, "PBEsol": -0.788, "LDA": -1.055, "one-shot HSE06": -0.726}, {"member": "4 × (NH3 taken up) on each face", "r²SCAN+rVV10": -0.882, "r²SCAN": -0.732, "PBEsol": -0.706, "LDA": -1.036, "one-shot HSE06": -0.609}], "agreement": {"margin": 0.03, "all methods": {"on_each_member's_sign": {"agree": 2, "disagree": 0}, "on_each_pair's_order": {"agree": 0, "disagree": 0, "too_close_to_tell": 1}}, "r²SCAN against r²SCAN+rVV10": {"on_each_member's_sign": {"agree": 2, "disagree": 0}, "on_each_pair's_order": {"agree": 1, "disagree": 0}, "mean_difference": 0.138, "mean_absolute_difference_as_percent_of_the_mean_size": 15.0, "mean_absolute_difference_in_changes_between_members_as_percent_of_their_mean_size": 36.8}, "PBEsol against r²SCAN+rVV10": {"on_each_member's_sign": {"agree": 2, "disagree": 0}, "on_each_pair's_order": {"agree": 1, "disagree": 0}, "mean_difference": 0.169, "mean_absolute_difference_as_percent_of_the_mean_size": 18.4, "mean_absolute_difference_in_changes_between_members_as_percent_of_their_mean_size": 20.6}, "LDA against r²SCAN+rVV10": {"on_each_member's_sign": {"agree": 2, "disagree": 0}, "on_each_pair's_order": {"agree": 0, "disagree": 0, "too_close_to_tell": 1}, "mean_difference": -0.13, "mean_absolute_difference_as_percent_of_the_mean_size": 14.1, "mean_absolute_difference_in_changes_between_members_as_percent_of_their_mean_size": 72.1}, "one-shot HSE06 against r²SCAN+rVV10": {"on_each_member's_sign": {"agree": 2, "disagree": 0}, "on_each_pair's_order": {"agree": 1, "disagree": 0}, "mean_difference": 0.248, "mean_absolute_difference_as_percent_of_the_mean_size": 27.1, "mean_absolute_difference_in_changes_between_members_as_percent_of_their_mean_size": 72.1}}}, {"quantity": "the mean surface energy of its two faces, against free HF and H2O at 0 K, in J/m²", "methods_and_checks": ["Single points, in VASP unless another code is named, on r²SCAN+rVV10 structures that the learned potential PET-MAD searched, at 0 K with static nuclei. One-shot HSE06 is HSE06's energy and levels on r²SCAN+rVV10's orbitals, without self-consistency. It hasn't been checked against measurements. A search with twice the effort, from another seed, found a lower form, by over 0.02 J/m², in 3 of 34 films with an ending or moved ions that keep their phase. The largest gain was 0.09 J/m², or 8% of their mean surface energy. The records give the forms so found, but a film with no such start may have missed as much."], "members": [{"member": "2 × (O replaced by 2 F) on each face", "r²SCAN+rVV10": 0.192, "r²SCAN": 0.028, "PBEsol": 0.026, "LDA": 0.148, "one-shot HSE06": 0.003}, {"member": "4 × (O replaced by 2 F) on each face", "r²SCAN+rVV10": -0.489, "r²SCAN": -0.621, "PBEsol": -0.548, "LDA": -0.544, "one-shot HSE06": -0.564}], "agreement": {"margin": 0.02, "all methods": {"on_each_member's_sign": {"agree": 1, "disagree": 0, "too_close_to_tell": 1}, "on_each_pair's_order": {"agree": 1, "disagree": 0}}, "r²SCAN against r²SCAN+rVV10": {"on_each_member's_sign": {"agree": 2, "disagree": 0}, "on_each_pair's_order": {"agree": 1, "disagree": 0}, "mean_difference": -0.148, "mean_absolute_difference_as_percent_of_the_mean_size": 43.5, "mean_absolute_difference_in_changes_between_members_as_percent_of_their_mean_size": 4.7}, "PBEsol against r²SCAN+rVV10": {"on_each_member's_sign": {"agree": 2, "disagree": 0}, "on_each_pair's_order": {"agree": 1, "disagree": 0}, "mean_difference": -0.113, "mean_absolute_difference_as_percent_of_the_mean_size": 33.0, "mean_absolute_difference_in_changes_between_members_as_percent_of_their_mean_size": 15.7}, "LDA against r²SCAN+rVV10": {"on_each_member's_sign": {"agree": 2, "disagree": 0}, "on_each_pair's_order": {"agree": 1, "disagree": 0}, "mean_difference": -0.0495, "mean_absolute_difference_as_percent_of_the_mean_size": 14.5, "mean_absolute_difference_in_changes_between_members_as_percent_of_their_mean_size": 1.6}, "one-shot HSE06 against r²SCAN+rVV10": {"on_each_member's_sign": {"agree": 1, "disagree": 0, "too_close_to_tell": 1}, "on_each_pair's_order": {"agree": 1, "disagree": 0}, "mean_difference": -0.132, "mean_absolute_difference_as_percent_of_the_mean_size": 38.8, "mean_absolute_difference_in_changes_between_members_as_percent_of_their_mean_size": 16.7}}}, {"quantity": "the film's energy over the compound's usual crystal, against free HF and H2O at 0 K, in meV per cation", "methods_and_checks": ["Single points, in VASP unless another code is named, on r²SCAN+rVV10 structures that the learned potential PET-MAD searched, at 0 K with static nuclei. One-shot HSE06 is HSE06's energy and levels on r²SCAN+rVV10's orbitals, without self-consistency. It hasn't been checked against measurements. A search with twice the effort, from another seed, found a lower form, by over 0.02 J/m², in 3 of 34 films with an ending or moved ions that keep their phase. The largest gain was 0.09 J/m², or 8% of their mean surface energy. The records give the forms so found, but a film with no such start may have missed as much."], "members": [{"member": "2 × (O replaced by 2 F) on each face", "r²SCAN+rVV10": 49.5, "r²SCAN": -34.6, "PBEsol": -56.2, "LDA": 5.7, "one-shot HSE06": -89.6}, {"member": "4 × (O replaced by 2 F) on each face", "r²SCAN+rVV10": -141.5, "r²SCAN": -216.7, "PBEsol": -217.2, "LDA": -188.4, "one-shot HSE06": -248.9}], "agreement": {"margin": 3.0, "all methods": {"on_each_member's_sign": {"agree": 1, "disagree": 1}, "on_each_pair's_order": {"agree": 1, "disagree": 0}}, "r²SCAN against r²SCAN+rVV10": {"on_each_member's_sign": {"agree": 1, "disagree": 1}, "on_each_pair's_order": {"agree": 1, "disagree": 0}, "mean_difference": -79.6, "mean_absolute_difference_as_percent_of_the_mean_size": 83.4, "mean_absolute_difference_in_changes_between_members_as_percent_of_their_mean_size": 4.7}, "PBEsol against r²SCAN+rVV10": {"on_each_member's_sign": {"agree": 1, "disagree": 1}, "on_each_pair's_order": {"agree": 1, "disagree": 0}, "mean_difference": -90.7, "mean_absolute_difference_as_percent_of_the_mean_size": 95.0, "mean_absolute_difference_in_changes_between_members_as_percent_of_their_mean_size": 15.7}, "LDA against r²SCAN+rVV10": {"on_each_member's_sign": {"agree": 2, "disagree": 0}, "on_each_pair's_order": {"agree": 1, "disagree": 0}, "mean_difference": -45.4, "mean_absolute_difference_as_percent_of_the_mean_size": 47.5, "mean_absolute_difference_in_changes_between_members_as_percent_of_their_mean_size": 1.6}, "one-shot HSE06 against r²SCAN+rVV10": {"on_each_member's_sign": {"agree": 1, "disagree": 1}, "on_each_pair's_order": {"agree": 1, "disagree": 0}, "mean_difference": -123.0, "mean_absolute_difference_as_percent_of_the_mean_size": 129.1, "mean_absolute_difference_in_changes_between_members_as_percent_of_their_mean_size": 16.6}}}, {"quantity": "the energy of the change from the bare film, against free HF and H2O at 0 K, in eV for each (O replaced by 2 F)", "methods_and_checks": ["Single points, in VASP unless another code is named, on r²SCAN+rVV10 structures that the learned potential PET-MAD searched, at 0 K with static nuclei. One-shot HSE06 is HSE06's energy and levels on r²SCAN+rVV10's orbitals, without self-consistency. It hasn't been checked against measurements. A search with twice the effort, from another seed, found a lower form, by over 0.02 J/m², in 3 of 34 films with an ending or moved ions that keep their phase. The largest gain was 0.09 J/m², or 8% of their mean surface energy. The records give the forms so found, but a film with no such start may have missed as much."], "members": [{"member": "2 × (O replaced by 2 F) on each face", "r²SCAN+rVV10": -1.745, "r²SCAN": -1.696, "PBEsol": -1.497, "LDA": -1.703, "one-shot HSE06": -1.538}, {"member": "4 × (O replaced by 2 F) on each face", "r²SCAN+rVV10": -1.636, "r²SCAN": -1.576, "PBEsol": -1.393, "LDA": -1.628, "one-shot HSE06": -1.406}], "agreement": {"margin": 0.03, "all methods": {"on_each_member's_sign": {"agree": 2, "disagree": 0}, "on_each_pair's_order": {"agree": 1, "disagree": 0}}, "r²SCAN against r²SCAN+rVV10": {"on_each_member's_sign": {"agree": 2, "disagree": 0}, "on_each_pair's_order": {"agree": 1, "disagree": 0}, "mean_difference": 0.0545, "mean_absolute_difference_as_percent_of_the_mean_size": 3.2, "mean_absolute_difference_in_changes_between_members_as_percent_of_their_mean_size": 10.1}, "PBEsol against r²SCAN+rVV10": {"on_each_member's_sign": {"agree": 2, "disagree": 0}, "on_each_pair's_order": {"agree": 1, "disagree": 0}, "mean_difference": 0.245, "mean_absolute_difference_as_percent_of_the_mean_size": 14.5, "mean_absolute_difference_in_changes_between_members_as_percent_of_their_mean_size": 4.6}, "LDA against r²SCAN+rVV10": {"on_each_member's_sign": {"agree": 2, "disagree": 0}, "on_each_pair's_order": {"agree": 1, "disagree": 0}, "mean_difference": 0.025, "mean_absolute_difference_as_percent_of_the_mean_size": 1.5, "mean_absolute_difference_in_changes_between_members_as_percent_of_their_mean_size": 31.2}, "one-shot HSE06 against r²SCAN+rVV10": {"on_each_member's_sign": {"agree": 2, "disagree": 0}, "on_each_pair's_order": {"agree": 1, "disagree": 0}, "mean_difference": 0.219, "mean_absolute_difference_as_percent_of_the_mean_size": 12.9, "mean_absolute_difference_in_changes_between_members_as_percent_of_their_mean_size": 21.1}}}, {"quantity": "the mean surface energy of its two faces, against free NH3 and H2O at 0 K, in J/m²", "methods_and_checks": ["Single points, in VASP unless another code is named, on r²SCAN+rVV10 structures that the learned potential PET-MAD searched, at 0 K with static nuclei. One-shot HSE06 is HSE06's energy and levels on r²SCAN+rVV10's orbitals, without self-consistency. It hasn't been checked against measurements. A search with twice the effort, from another seed, found a lower form, by over 0.02 J/m², in 3 of 34 films with an ending or moved ions that keep their phase. The largest gain was 0.09 J/m², or 8% of their mean surface energy. The records give the forms so found, but a film with no such start may have missed as much."], "members": [{"member": "4 × (O replaced by NH) on each face", "r²SCAN+rVV10": 1.793, "r²SCAN": 1.639, "PBEsol": 1.469, "LDA": 1.666, "one-shot HSE06": 1.48}, {"member": "2 × (3 O replaced by 2 N) on each face", "r²SCAN+rVV10": 3.174, "r²SCAN": 2.942, "PBEsol": 2.68, "LDA": 3.072, "one-shot HSE06": 2.68}], "agreement": {"margin": 0.02, "all methods": {"on_each_member's_sign": {"agree": 2, "disagree": 0}, "on_each_pair's_order": {"agree": 1, "disagree": 0}}, "r²SCAN against r²SCAN+rVV10": {"on_each_member's_sign": {"agree": 2, "disagree": 0}, "on_each_pair's_order": {"agree": 1, "disagree": 0}, "mean_difference": -0.193, "mean_absolute_difference_as_percent_of_the_mean_size": 7.8, "mean_absolute_difference_in_changes_between_members_as_percent_of_their_mean_size": 5.6}, "PBEsol against r²SCAN+rVV10": {"on_each_member's_sign": {"agree": 2, "disagree": 0}, "on_each_pair's_order": {"agree": 1, "disagree": 0}, "mean_difference": -0.409, "mean_absolute_difference_as_percent_of_the_mean_size": 16.5, "mean_absolute_difference_in_changes_between_members_as_percent_of_their_mean_size": 12.3}, "LDA against r²SCAN+rVV10": {"on_each_member's_sign": {"agree": 2, "disagree": 0}, "on_each_pair's_order": {"agree": 1, "disagree": 0}, "mean_difference": -0.114, "mean_absolute_difference_as_percent_of_the_mean_size": 4.6, "mean_absolute_difference_in_changes_between_members_as_percent_of_their_mean_size": 1.8}, "one-shot HSE06 against r²SCAN+rVV10": {"on_each_member's_sign": {"agree": 2, "disagree": 0}, "on_each_pair's_order": {"agree": 1, "disagree": 0}, "mean_difference": -0.403, "mean_absolute_difference_as_percent_of_the_mean_size": 16.2, "mean_absolute_difference_in_changes_between_members_as_percent_of_their_mean_size": 13.1}}}, {"quantity": "the film's energy over the compound's usual crystal, against free NH3 and H2O at 0 K, in meV per cation", "methods_and_checks": ["Single points, in VASP unless another code is named, on r²SCAN+rVV10 structures that the learned potential PET-MAD searched, at 0 K with static nuclei. One-shot HSE06 is HSE06's energy and levels on r²SCAN+rVV10's orbitals, without self-consistency. It hasn't been checked against measurements. A search with twice the effort, from another seed, found a lower form, by over 0.02 J/m², in 3 of 34 films with an ending or moved ions that keep their phase. The largest gain was 0.09 J/m², or 8% of their mean surface energy. The records give the forms so found, but a film with no such start may have missed as much."], "members": [{"member": "4 × (O replaced by NH) on each face", "r²SCAN+rVV10": 498.9, "r²SCAN": 417.6, "PBEsol": 348.9, "LDA": 431.7, "one-shot HSE06": 324.8}, {"member": "2 × (3 O replaced by 2 N) on each face", "r²SCAN+rVV10": 886.4, "r²SCAN": 783.2, "PBEsol": 688.7, "LDA": 826.3, "one-shot HSE06": 661.5}], "agreement": {"margin": 3.0, "all methods": {"on_each_member's_sign": {"agree": 2, "disagree": 0}, "on_each_pair's_order": {"agree": 1, "disagree": 0}}, "r²SCAN against r²SCAN+rVV10": {"on_each_member's_sign": {"agree": 2, "disagree": 0}, "on_each_pair's_order": {"agree": 1, "disagree": 0}, "mean_difference": -92.2, "mean_absolute_difference_as_percent_of_the_mean_size": 13.3, "mean_absolute_difference_in_changes_between_members_as_percent_of_their_mean_size": 5.7}, "PBEsol against r²SCAN+rVV10": {"on_each_member's_sign": {"agree": 2, "disagree": 0}, "on_each_pair's_order": {"agree": 1, "disagree": 0}, "mean_difference": -174.0, "mean_absolute_difference_as_percent_of_the_mean_size": 25.1, "mean_absolute_difference_in_changes_between_members_as_percent_of_their_mean_size": 12.3}, "LDA against r²SCAN+rVV10": {"on_each_member's_sign": {"agree": 2, "disagree": 0}, "on_each_pair's_order": {"agree": 1, "disagree": 0}, "mean_difference": -63.7, "mean_absolute_difference_as_percent_of_the_mean_size": 9.2, "mean_absolute_difference_in_changes_between_members_as_percent_of_their_mean_size": 1.8}, "one-shot HSE06 against r²SCAN+rVV10": {"on_each_member's_sign": {"agree": 2, "disagree": 0}, "on_each_pair's_order": {"agree": 1, "disagree": 0}, "mean_difference": -199.0, "mean_absolute_difference_as_percent_of_the_mean_size": 28.8, "mean_absolute_difference_in_changes_between_members_as_percent_of_their_mean_size": 13.1}}}]}